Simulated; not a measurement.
{"formula": "Cd4TeSe3", "space_group": "R3m", "property": "Bader charges", "method": {"name": "r²SCAN+rVV10, with Bader's analysis of the density", "program": "our DFT code", "known_error": "In our tests on over 100 crystals, our DFT code's and VASP's mean charges of an element differed by 0.01 e in the median, and by about 0.3 e at most, in perchlorates, where our DFT code's match a calculation with all the electrons."}, "notes": ["Sites are numbered by element in the order of the structure's list, and are given only where an element's atoms differ by 0.05 e or more.", "A Bader charge is not an oxidation state: in a salt it's usually smaller, and in an alloy it also counts how the atoms share the space.", "Our own script averages the atoms' charges, and gives any maximum of the density on a bond between two like atoms of a non-metal or metalloid to those atoms.", "The values leave out spin–orbit coupling.", "The remaining notes are on the crystal's structure and ground state.", "The ground state's two gaps alone don't show whether spin–orbit coupling has inverted the bands.", "With spin–orbit coupling a gap in r²SCAN+rVV10 is usually too narrow, unless the bands are inverted, so it needn't be nearer the real one than the gap without."], "caution": "The crystal's structure or ground state is in some doubt; see the notes after the results.", "values": {"mean_charges_e": {"Cd": 0.76, "Te": -0.6, "Se": -0.81}, "charges_of_unlike_sites_e": {"Cd1": 0.63, "Cd2": 0.78, "Cd3": 0.81, "Cd4": 0.82}, "mean_basin_volumes_Å3": {"Cd": 22.8, "Te": 41.9, "Se": 35.3}}, "structure": {"cell": {"a": 4.388, "c": 42.991}, "sites": [["Cd", "3a", 0, 0, 0], ["Cd", "3a", 0, 0, 0.2419], ["Cd", "3a", 0, 0, 0.4943], ["Cd", "3a", 0, 0, 0.747], ["Te", "3a", 0, 0, 0.3074], ["Se", "3a", 0, 0, 0.0612], ["Se", "3a", 0, 0, 0.5559], ["Se", "3a", 0, 0, 0.8085]], "relaxed_in": "r²SCAN+rVV10", "starting_structure": "a calculated one from the Alexandria database"}, "ground_state": {"method": "r²SCAN+rVV10", "program": "our DFT code", "energy_above_hull_meV_per_atom": 14, "magnetic_order": "none"}, "notes_on_the_results": {"notes": ["The remaining notes are on the crystal's structure and ground state.", "Another structure of this formula, one from the Materials Project in space group Pmm2, lies 6 meV per atom below the crystal.", "In r²SCAN+rVV10, a gap as narrow as this crystal's is often half the real one, or less."]}, "run_times": {"this_property": ["Our DFT code, r²SCAN+rVV10 single point with Bader charges (8 atoms, 196 k-points): 36 s on 4 vCPUs (AMD EPYC)."]}}